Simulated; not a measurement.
{"what": "Modifying a surface, as before an etch: added F, on bare Al(111)", "coverage": "4 F atoms in the cell, which is 4.8 per nm², or 1/3 for each (1×1) cell of the unreconstructed face", "series": "The coverage changes, through 1, 3, 4, 6, 9, 12, 18 and 24 in the cell.", "method": "Plane-wave PAW DFT in our DFT code, with a smooth cutoff centred on 570 eV, a shifted 4×4 mesh, a dipole correction, and Gaussian smearing of 0.2 eV, extrapolated to zero. Slabs and gases were relaxed in r²SCAN+rVV10. RPBE and rev-vdW-DF2 are single points on the r²SCAN+rVV10 structures and lattice, and of those only rev-vdW-DF2 has dispersion. The cell keeps the untreated lattice, so a modified layer can be strained. Energies have no zero-point, thermal or spin–orbit terms, and none is a barrier. Each slab's energy had a search for lower electronic states, spin-polarised ones included. Each gas is the lowest of a few shapes, in each functional's own lowest spin, which needn't be the measured ground state.", "starting_surface": "Al₆₀, over 82.7 Å². The slab was cut from the bulk crystal, with 5 atomic layers. The lowest 2 are held at the bulk's places.", "search": "Basin hopping with short anneals, on the learned potentials PET-MAD-XS and PET-MAD-S (1.6), which have no spin, tried 6,416 structures, with the added atoms on the surface, in its bonds and beneath it. From the lowest, 400 more were tried on another learned potential. The lowest structures at a lower coverage (repeated at other sites) and with other added elements were also tried here, first on a learned potential. The surface's own atoms could move, but none was added or lost. A structure didn't count if a molecule had come off, if two like added atoms had bonded, if one lay among the held atoms, or if it stood over 6 Å above the starting top. DFT calculated 20 of them and relaxed 14, with PET-MAD-S choosing the optimiser's steps. DFT ranked them without spin, apart from the few that had a search for lower states. The lowest in this cell needn't be the real surface's form, nor one that it can reach.", "known_errors": "This kind's check against measurements passed for structures, and missed for energies and levels. In r²SCAN+rVV10, 25 bond lengths of adatoms on metals, Si and Ge were off by a mean 1.3% (0.03 Å), and the commonest site was right in all 30 layers, though for I on Ni(100) the lowest structure was a rebuilt one, and not the measured overlayer. It overbound H, O, Cl and I on metals by a mean 12% of the bond to the free atom (0.41 eV in 14 cases, against a mark of 8%), and by 28% in the four with a halogen. On those 14, rev-vdW-DF2 erred by 12% and RPBE by 5%. They take the lowest calculated coverage, which can be below the measured one. In r²SCAN+rVV10, eight changes of a work function, ionisation energy or electron affinity were off by a mean 38% (0.51 eV, against a mark of 25%), and 11 of 12 measured signs were right. The largest error was 87% (2.6 eV), for O on diamond, where the search found a rebuilt layer that the real surface needn't have. Against nine measured enthalpies of reactions among main-group gases, the bare electronic energies were off by a mean 2% (0.16 eV) in r²SCAN+rVV10, 8% in RPBE, 5% in rev-vdW-DF2 and 2% in HSE06. Against four of tungsten's fluorides, which also lack spin–orbit coupling, r²SCAN+rVV10 overbound by a mean 7% (0.9 eV). Removal energies haven't been checked against measurements, and aren't etch rates. They can jump by several eV between coverages, with how well the hole heals. Of about 1,600 whose remaining atoms another calculation also reached, a fifth were over 10% lower with the rest in its lowest known form. RPBE's removal energies can be far below the others'. In one test each on Si, TiN and HfO₂, relaxing the slabs in RPBE at its own volume raised them by 1, 5 and 19% (up to 0.65 eV), which closed under a fifth of that difference. A second search, twice as hard and from another seed, ended over 0.05 eV a cell above or below the first in 3 of 78 plain overlayers, and in 33 of 76 rebuilt layers. Those 33 differed by a median 3% of the mean reaction energy (0.04 eV), and four by over 10%. On the same structures and one k-point, VASP differed from our DFT code by a mean 0.7% in both 173 reaction energies (0.01 eV) and 100 removal energies (0.03 eV). Lower structures can still have been missed. A rebuilt layer's shift of levels depends on the structure that its search ended in, which all the methods share. In 76 such layers a second search moved it by a mean 22% (0.24 eV) in r²SCAN+rVV10, and by up to 2 eV, with a change of sign. It moved 78 plain overlayers' shifts by a mean 4%, and seven of those by 0.05 to 0.5 eV.", "lowest_structure_in_r²SCAN+rVV10": "Back bonds broken in the cell: 9. Added atoms that lie beneath a neighbour: 3. Atoms other than H, N, O, S and halogens that lie over 1.2 Å from the starting places that they best match: 1 Al (up to 5.1 Å; 1 lifted by over 1.5 Å, and at most 2.9).", "reaction_energies_eV (negative is downhill)": [{"reaction": "1/2 F₂(g) → F(surface)", "mean_from_the_starting_surface": {"r²SCAN+rVV10": -4.54, "RPBE": -4.06, "rev-vdW-DF2": -4.38}, "methods_on_its_sign": "they agree", "mean_from_3_to_4_in_the_cell": {"r²SCAN+rVV10": -4.99, "RPBE": -4.49, "rev-vdW-DF2": -4.8}}, {"reaction": "F(g) → F(surface)", "mean_from_the_starting_surface": {"r²SCAN+rVV10": -5.4, "RPBE": -5.04, "rev-vdW-DF2": -5.55}, "methods_on_its_sign": "they agree"}, {"reaction": "HF(g) → F(surface) + 1/2 H₂(g)", "mean_from_the_starting_surface": {"r²SCAN+rVV10": -1.73, "RPBE": -1.37, "rev-vdW-DF2": -1.67}, "methods_on_its_sign": "they agree"}], "taking_off_an_atom": {"about": "The energy to take one atom of the surface into the gas, alone or with ligands from within 5 Å. PET-MAD-S ranked up to 12 unlike atoms that have enough within that reach, mostly with only their own and the nearest others, and DFT relaxed what the easiest of those left behind. That had no further search, so each value is an upper bound on its reaction's energy in this cell. A lone atom was taken from a modified site. Bonds and moves are net changes, since a like atom can drop into the hole. Only these products were tried.", "from_this_surface": [{"leaves_as": "AlF(g)", "its_unpaired_electrons_in_r²SCAN+rVV10": 0, "energy_eV": {"r²SCAN+rVV10": 2.98, "RPBE": 2.18, "rev-vdW-DF2": 2.43}, "methods_on_the_sign": "they agree", "bonds_cut": {"Al–Al": 8, "Al–F": 2}, "net_bonds_gained_by_the_rest": {"Al–Al": 1}, "its_ligands": "It had none of its 1 ligand, and took 1 from other atoms.", "atoms_tried": 9, "largest_move_of_the_rest_Å": 1.28, "with_the_rest_in_its_lowest_known_form": {"about": "Another calculation reached a lower structure of the remaining atoms, by taking AlF₃ off the surface with added F (6 in the cell). Getting there from this one may take several hops, which weren't calculated.", "energy_eV": {"r²SCAN+rVV10": 2.88, "RPBE": 1.99, "rev-vdW-DF2": 2.28}}}, {"leaves_as": "AlF₃(g)", "its_unpaired_electrons_in_r²SCAN+rVV10": 0, "energy_eV": {"r²SCAN+rVV10": 1.89, "RPBE": 1.14, "rev-vdW-DF2": 1.72}, "methods_on_the_sign": "they agree", "bonds_cut": {"Al–F": 3}, "net_bonds_gained_by_the_rest": {"Al–F": 1}, "its_ligands": "It had 3 of its 3 ligands already.", "atoms_tried": 3, "largest_move_of_the_rest_Å": 1.91}], "from_the_starting_surface": [{"leaves_as": "Al(g)", "its_unpaired_electrons_in_r²SCAN+rVV10": 1, "energy_eV": {"r²SCAN+rVV10": 4.39, "RPBE": 3.73, "rev-vdW-DF2": 3.83}, "methods_on_the_sign": "they agree", "bonds_cut": {"Al–Al": 9}, "atoms_tried": 1, "largest_move_of_the_rest_Å": 0.04}]}, "the_modified_layer": {"about": "All in r²SCAN+rVV10, as means over each group. For the surface's own atoms, two numbers are the values before and after the modification. Bonds are judged by distance. A back bond joins two of the starting surface's atoms, other than H and terminal groups, and counts as broken once it's 25% longer or another atom has gone into it. ICOHP (more negative for a stronger covalent bond, and not a bond energy) and the bond order ICOBI come from our DFT code's own, still provisional projection, and compare only between bonds of the same elements. Bader's charges are left out where their basins are in doubt. Löwdin's depend on the projection, and show only trends.", "added_atoms": [{"atoms": "3 F, bonded to 2 Al, with at least one of those over 0.6 Å above it", "height_over_those_Å": 0.64, "Bader_charge_e": -0.95, "Löwdin_charge_e": -0.48, "F–Al": {"length_Å": 1.869, "range_Å": [1.72, 2.03], "ICOHP_eV": -4.5, "ICOBI": 0.35}}, {"atoms": "1 F, bonded to 1 Al", "height_over_those_Å": 1.63, "Bader_charge_e": -0.87, "Löwdin_charge_e": -0.53, "F–Al": {"length_Å": 1.628, "ICOHP_eV": -7.7, "ICOBI": 0.69}}], "lowest_and_highest_added_atom_over_the_starting_top_Å": [2.1, 4.48], "mean_distance_to_the_nearest_like_added_atom_Å": {"F": 2.72}, "the_surface's_atoms": [{"atoms": "3 Al, bonded to 1 F of the added atoms", "rise_Å": 0.1, "Bader_charge_e": [0.01, 0.44], "change_of_Löwdin_charge_e": 0.19, "back_bonds_an_atom": {"before": 9.0, "kept": 8.7, "broken": 0.3}, "kept_back_bonds": {"to": "Al", "length_Å": [2.834, 2.883], "ICOHP_eV": [-1.96, -1.89], "ICOBI": [0.304, 0.286]}}, {"atoms": "1 lifted Al, bonded to 4 F of the added atoms", "rise_Å": 2.86, "Bader_charge_e": [0.01, 2.62], "change_of_Löwdin_charge_e": 1.62, "back_bonds_an_atom": {"before": 9.0, "kept": 0.0, "broken": 9.0}}], "broken_back_bonds_in_the_cell": 9}, "levels_eV": {"work_function_before_and_after": {"r²SCAN+rVV10": [4.19, 4.61], "RPBE": [4.02, 4.47], "rev-vdW-DF2": [4.24, 4.72]}, "its_change": {"r²SCAN+rVV10": 0.42, "RPBE": 0.45, "rev-vdW-DF2": 0.48}}, "other_structures": {"others_that_r²SCAN+rVV10_relaxed_to_within_0.01_to_0.2_eV_a_cell": 2, "some_with_other_sites_or_bonds (which needn't be the next lowest)": [{"r²SCAN+rVV10_energy_above_this_one_eV_a_cell": 0.05, "added_atoms": "2 F bonded to 1 Al; 2 F bonded to 2 Al, with at least one of those over 0.6 Å above it. Broken bonds of the surface's own: 9."}, {"r²SCAN+rVV10_energy_above_this_one_eV_a_cell": 0.92, "added_atoms": "4 F bonded to 2 Al. Broken bonds of the surface's own: 0."}]}, "structure": {"about": "Relaxed in r²SCAN+rVV10, in Cartesian Å, and without its 36 deepest atoms.", "cell": [[9.77, 0.0, 0.0], [-4.885, 8.461, 0.0], [0.0, 0.0, 29.0]], "added": ["F 5.63 4.26 15.78", "F 6.47 5.58 13.42", "F 6.43 2.91 13.42", "F 4.12 4.29 13.39"], "others": ["Al 5.66 4.26 14.15", "Al -3.19 5.71 11.42", "Al 6.54 2.78 11.41", "Al 4.01 4.26 11.36", "Al 8.95 1.39 11.25", "Al 1.64 0.03 11.24", "Al 1.64 8.44 11.23", "Al -0.79 7.09 11.22", "Al 1.60 2.83 11.21", "Al 4.06 1.44 11.21", "Al -0.80 4.22 11.20", "Al 4.08 7.07 11.19", "Al 5.71 4.23 9.01", "Al 3.24 5.63 8.96", "Al 0.83 7.04 8.94", "Al 5.73 1.42 8.93", "Al 0.82 4.26 8.93", "Al -4.06 7.05 8.93", "Al 8.13 2.82 8.92", "Al -1.64 5.64 8.92", "Al 3.26 0.01 8.91", "Al 0.82 1.42 8.91", "Al 3.26 2.84 8.91", "Al 8.15 0.00 8.90"]}, "run_times": ["r²SCAN+rVV10 relaxation of the starting surface in our DFT code, with other functionals' single points (60 atoms): 284 s on 16 vCPUs (AMD EPYC).", "r²SCAN+rVV10 relaxations of a gas in our DFT code, with other functionals' single points, 7 runs (1 to 4 atoms): 29 to 1,851 s each on 8 vCPUs (AMD EPYC, Intel Xeon).", "relaxations with the treatment undone, on the learned potential PET-MAD-S (1.6): 25 s on 32 vCPUs (Intel Xeon).", "r²SCAN+rVV10 relaxations of the surfaces that products leave behind, in our DFT code, with other functionals' single points, 2 runs (59 to 60 atoms): 225 to 1,025 s each on 32 vCPUs (Intel Xeon).", "basin hopping on the learned potentials PET-MAD-XS and PET-MAD-S (1.6), 2 runs (64 atoms): 654 to 816 s each on 16 vCPUs (AMD EPYC, Intel Xeon).", "random changes to structures, with no calculation, 2 runs: 5 to 6 s each on 4 vCPUs (AMD EPYC).", "relaxations with a learned potential, and not DFT, 4 runs (64 atoms): 1 to 18 s each on one shared H100.", "r²SCAN+rVV10 relaxations of a coverage's candidates in our DFT code, with other functionals' single points (64 atoms): 2,947 s on 32 vCPUs (Intel Xeon)."]}